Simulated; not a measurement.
{"formula": "CaScHf2N4", "space_group": "Imma", "property": "optical response and colour of a metal", "method": {"name": "r²SCAN", "program": "dft", "known_error": "In our tests on 21 metals, its reflectance near 633 nm missed the measured one by 4 percentage points in the median, but by 19 to 28 in copper, TiN and AuAl₂, and in an earlier test by 38 in VN."}, "notes": ["The spectrum is that of independent particles, without local fields or spin–orbit coupling. The free electrons' damping isn't calculated, but taken as 0.1 eV. The transitions between bands are smeared by 0.1 eV, and their lifetimes, which would smooth peaks and dips, are left out.", "A reflectance is a flat surface's at normal incidence, and the colour is that of its mirror reflection in daylight. They and ε are means over polarisations. The film is free-standing and has that mean ε, and the sunlight is AM1.5G. The sphere is far smaller than the wavelength, and a value for a range is a mean over photon energy. The dip is the lowest clear local minimum from 390 to 750 nm, and its place is only rough.", "The lowest plasmon is taken as the first energy at which ε₁ rises through zero with an ε₂ under 2, or under 5 if that zero is sharp. The strongest peak of energy loss can lie far higher."], "structure": {"cell": {"a": 6.463, "b": 6.541, "c": 9.195}, "sites": [["Ca", "4c", 0.25, 0.25, 0.25], ["Sc", "4a", 0, 0, 0], ["Hf", "4b", 0, 0, 0.5], ["Hf", "4d", 0.25, 0.25, 0.75], ["N", "8h", 0, 0.0204, 0.7456], ["N", "8i", 0.2445, 0.25, 0.5086]], "relaxed_in": "r²SCAN", "starting_structure": "a calculated one from the Alexandria database"}, "values": {"unscreened_plasma_energy_of_free_electrons_eV": 4.87, "least_unscreened_plasma_energy_over_polarisations_eV": 4.67, "polarisation_of_plasmon_and_onset": "none, as they are those of the mean ε", "lowest_plasmon_eV": 1.82, "interband_onset_eV": null, "width_of_clear_window_above_plasmon_eV": 0.94, "reflectance_percent": {"450 nm": 20, "550 nm": 9, "633 nm": 2, "650 nm": 3}, "permittivity_at_633_nm": {"ε1": 1.2, "ε2": 0.57}, "dip_in_reflectance": {"wavelength_nm": 630, "reflectance_percent": 2}, "interband_ε2": {"0.5 eV": 0.99, "0.75 eV": 0.29, "1 eV": 0.16, "1.25 eV": 1.7, "1.5 eV": 0.8, "2 eV": 0.25, "3 eV": 2.5, "5 eV": 4.6}, "colour_CIELAB": {"L*": 35, "a*": -3, "b*": -29, "C*": 29}, "sunlight_absorbed_by_an_opaque_piece_percent": 51, "daylight_through_a_10_nm_film_percent": 93, "width_of_hyperbolic_range_eV": 0.0, "absorption_of_a_small_sphere_in_water_um2_per_um3": {"400 to 700 nm": 3.9, "700 to 1350 nm": 34}, "mean_interband_ε2_from_800_to_2500_nm": 0.73}, "ground_state": {"method": "r²SCAN", "program": "dft", "energy_above_hull_meV_per_atom": 27, "magnetic_order": "none"}, "notes_on_the_results": {"notes": ["The free electrons' plasma energy is 4.87 eV (5.0 along a, 5.0 along b and 4.7 along c). With the transitions between bands, the lowest plasmon lies at 1.82 eV, where the mean ε₁ rises through zero and ε₂, with the free electrons' part, is 0.71. By axis, the lowest plasmons are: 1.80 eV along a, 1.85 eV along b and 1.83 eV along c.", "Up to 8 eV, the mean ε₂ of the transitions between bands has local peaks of 1.8 at 1.3 eV and 5.9 at 3.7 eV. It is already over 1 at 0.3 eV, the lowest energy that is looked at, so no onset is given. But it falls under 1 higher up. Counting only energies below 5 eV, it stays there longest from 1.46 eV, and that stretch ends at 2.76 eV. It stays under 1 from the plasmon up to 2.76 eV, which is a clear window of 0.94 eV.", "At 633 nm, depending on the polarisation, it reflects 1% along a, 1% along b and 3% along c, a contrast of 2 points.", "Between 0.5 and 5 eV, a small sphere of it in water absorbs with its most prominent peak at 1.53 eV, where its cross-section for each volume is 151 μm² per μm³ and ε is −3.7 + 0.78i for the polarisation that absorbs most. The sphere's plasmon needs ε₁ near −3.5 and a small ε₂."]}, "run_times": {"this_property": ["r²SCAN single point with independent-particle optics (16 atoms, 300 k-points, 150-point k-mesh for the optics, 198 bands, k·p interpolation between the k-points): 3.2 min on 4 vCPUs (AMD EPYC)."]}}